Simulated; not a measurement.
{"formula": "Y3NiAl3Ge2", "space_group": "P-62m", "property": "Bader charges", "method": {"name": "r²SCAN, with Bader's analysis of the density", "program": "our DFT code", "known_error": "In our tests on over 100 crystals, our DFT code's and VASP's mean charges of an element differed by 0.01 e in the median, and by about 0.3 e at most, in perchlorates, where our DFT code's match a calculation with all the electrons."}, "notes": ["A Bader charge is not an oxidation state: in a salt it's usually smaller, and in an alloy it also counts how the atoms share the space.", "Our own script averages the atoms' charges, and gives any maximum of the density on a bond between two like atoms of a non-metal or metalloid to those atoms.", "Electrons between the atoms, as in an electride, count as an atom's unless the density has a maximum there."], "structure": {"cell": {"a": 6.933, "c": 4.165}, "sites": [["Y", "3f", 0.4034, 0, 0], ["Ni", "1a", 0, 0, 0], ["Al", "3g", 0.7736, 0, 0.5], ["Ge", "2d", "1/3", "2/3", 0.5]], "relaxed_in": "r²SCAN", "starting_structure": "a measured one from the Crystallography Open Database"}, "values": {"mean_charges_e": {"Y": 1.57, "Ni": -2.24, "Al": 0.64, "Ge": -2.19}, "mean_basin_volumes_Å3": {"Y": 15.7, "Ni": 23.7, "Al": 14.5, "Ge": 29.6}}, "ground_state": {"method": "r²SCAN", "program": "our DFT code", "energy_above_hull_meV_per_atom": 0, "magnetic_order": "none"}, "run_times": {"this_property": ["Our DFT code, r²SCAN single point with Bader charges (9 atoms, 588 k-points): 17 s on 4 vCPUs (AMD EPYC)."]}}